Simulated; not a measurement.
{"formula": "FeGaTeO6", "space_group": "P-31c", "property": "electric field gradients and quadrupole couplings", "method": {"name": "r²SCAN+U (U = 2.5 eV on Fe)", "program": "dft", "known_error": "In our tests on 74 crystals, none a known magnet or with a U, 83 quadrupole couplings lay typically 10% from the measured ones, but small ones can be far off, and in four salts with nearly degenerate d orbitals Fe's Mössbauer splittings were mostly 1.6 to 3 times too large."}, "notes": ["The gradients are for atoms at rest. Vzz is the tensor's principal value of largest size. A coupling is the size of eQVzz/h, for the isotope's tabulated quadrupole moment Q (Stone, IAEA, INDC(NDS)-0833, 2021).", "Spin–orbit coupling is left out, which can move the gradients at and beside Te. In our tests it moved some heavy elements' by next to nothing, and Bi's in Bi₂Se₃ by over half.", "The gradients are those of the magnetic state, whose order, uneven filling of the orbitals or slight distortion can give a site a gradient or an asymmetry that the structure's symmetry forbids. Where it makes a site's atoms differ, the largest is given. An NQR line leaves out the hyperfine field of that order, which would split it.", "The remaining notes are on the crystal's structure and ground state.", "In our tests on oxides, the gap in r²SCAN with a U missed measured ones by 0.5 eV on average, and was about as often too wide as too narrow.", "r²SCAN+U can choose the wrong magnetic order, or give one to a crystal that really has none."], "caution": "Some of these results are doubtful; see the notes after them.", "structure": {"cell": {"a": 5.005, "c": 8.782}, "sites": [["Fe", "2b", 0, 0, 0], ["Ga", "2c", "1/3", "2/3", 0.25], ["Te", "2d", "2/3", "1/3", 0.25], ["O", "12i", 0.0073, 0.3476, 0.6303]], "relaxed_in": "r²SCAN+U (U = 2.5 eV on Fe)", "starting_structure": "a calculated one from the Alexandria database"}, "values": {"sites": {"Fe": {"Vzz_1e21_V_per_m2": -0.55, "asymmetry": 0.0}, "Ga": {"Vzz_1e21_V_per_m2": 2.26, "asymmetry": 0.0, "Vzz_axis": "along c", "isotope": "69Ga", "quadrupole_coupling_size_MHz": 9.34, "highest_NQR_line_MHz": 4.67}, "Te": {"Vzz_1e21_V_per_m2": 2.83, "asymmetry": 0.0}, "O": {"Vzz_1e21_V_per_m2": -11.2, "asymmetry": 0.84, "isotope": "17O", "quadrupole_coupling_size_MHz": 6.96, "highest_NQR_line_MHz": 1.89}}}, "ground_state": {"method": "r²SCAN+U", "program": "dft", "energy_above_hull_meV_per_atom": 71, "magnetic_order": "antiferromagnetic"}, "notes_on_the_results": {"notes": ["By Löwdin's projections, Ga's p orbital along the axis of Vzz holds 0.43 electrons, and the two across it 0.45 each on average. These counts move charge from anions to cations, so they compare only between sites with like neighbours, and to about 0.03 electron. In our tests an imbalance of under 0.2 electron followed the gradient poorly.", "Where the asymmetry is near 1, Vzz's sign and axis say little."]}, "run_times": {"this_property": ["r²SCAN+U single point with electric field gradients (18 atoms, 320 k-points, spin-polarised): 20 s on 16 vCPUs (AMD EPYC).", "r²SCAN+U single point (18 atoms, 320 k-points, spin-polarised): 23 s on 16 vCPUs (AMD EPYC).", "Together these used 11 vCPU-minutes."]}}